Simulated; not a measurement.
{"formula": "HgCdGeSe4", "space_group": "I-4", "property": "effective masses", "method": {"name": "r²SCAN+rVV10 without spin–orbit coupling or phonons, as the bare bands' conductivity masses, averaged over each edge's carriers at 300 K", "program": "The DFT code and BoltzTraP2 26.3.1", "known_error": "In our tests against HSE06 with spin–orbit coupling, r²SCAN's mean masses were 8% off for the electrons of 12 semiconductors and 13% off for the holes of nine, which were mostly too light."}, "notes": ["A carrier's mass is the harmonic mean over directions.", "The distance to the next band is the least at one k-point, among the states within 0.1 eV of the edge.", "Spin–orbit coupling on its heavy atoms can change the masses markedly.", "Spin–orbit coupling splits a degenerate valence top, and can make the holes' density-of-states mass lighter.", "The remaining notes are on the crystal's structure and ground state.", "Without spin–orbit coupling, a narrow gap in r²SCAN+rVV10 of a compound of Sb, Te, Hg or Tl can be too wide as well as too narrow.", "With spin–orbit coupling a gap in r²SCAN+rVV10 is usually too narrow, so it needn't be nearer the real one than the gap without."], "structure": {"cell": {"a": 5.726, "c": 11.283}, "sites": [["Hg", "2a", 0, 0, 0], ["Cd", "2c", 0, 0.5, 0.25], ["Ge", "2b", 0, 0, 0.5], ["Se", "8g", 0.1936, 0.2577, 0.6321]], "relaxed_in": "r²SCAN+rVV10", "starting_structure": "a calculated one from the Open Quantum Materials Database"}, "values": {"electron_mass_mₑ": 0.13, "electron_masses_by_direction_mₑ": {"in the ab plane": 0.12, "along c": 0.15}, "electron_density_of_states_mass_mₑ": 0.12, "effective_density_of_conduction_states_at_300_K_per_cm3": 1e+18, "conduction_bottom_at": "Γ", "distance_to_the_next_conduction_band_eV": 1.92, "hole_mass_mₑ": 0.69, "hole_masses_by_direction_mₑ": {"in the ab plane": 0.68, "along c": 0.72}, "hole_density_of_states_mass_mₑ": 1.7, "effective_density_of_valence_states_at_300_K_per_cm3": 5.6e+19, "valence_top_at": "Γ", "distance_to_the_next_valence_band_eV": 0.0}, "ground_state": {"method": "r²SCAN+rVV10", "program": "dft", "energy_above_hull_meV_per_atom": 0, "magnetic_order": "none"}, "notes_on_the_results": {"notes": ["Two bands meet at the valence top, to within 5 meV."]}, "run_times": {"this_property": ["r²SCAN+rVV10 single point with band energies (7 atoms, 128 k-points, bands at 48 k-points): 30 s on 4 vCPUs (Intel Xeon).", "r²SCAN+rVV10 single point with band energies, 5 runs (7 atoms, 128 k-points): from 11 s (bands at 320 k-points) to 34 s (bands at 280 k-points) on 16 vCPUs, summing to 94 s.", "BoltzTraP2, band interpolation and Boltzmann transport (7 atoms, 4 bands, 822 irreducible k-points): 25 s on 4 vCPUs (AMD EPYC).", "Together these used 29 vCPU-minutes."]}}